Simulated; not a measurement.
{"formula": "BiSBr", "space_group": "Pnma", "property": "relaxed structure and ground state", "method": {"name": "r²SCAN0", "program": "dft", "in_general": "The crystal is relaxed with density functional theory in a plane-wave PAW code, using r²SCAN0, a hybrid of r²SCAN with a quarter of exact exchange, with spin. DFT starts from a learned potential's guess (PET-MAD or PET-OMat) where that lies near the starting structure, and from the starting structure too where the guess goes far. A few collinear magnetic orders are tried wherever a moment survives, and the relaxation keeps the starting symmetry unless such an order lowers it. All this is at 0 K, for perfectly ordered crystals, without zero-point energy, spin–orbit coupling, a Hubbard U or long-range dispersion forces. Here r²SCAN relaxes each crystal first and searches its magnetic orders. r²SCAN0 then relaxes it again on a coarser k-mesh, and its energy is corrected to the usual mesh by the change that r²SCAN shows between the two. In HSE06, where we tested it, that leaves an error of about 2 meV per atom in an insulator, and up to 20 in a metal. Where both functionals give a crystal no moments and a gap of over 0.15 eV, and r²SCAN shows that the coarser mesh displaces its structure, that is corrected in the same way.", "caveats": ["Here k is in the reciprocal axes of the conventional cell. r²SCAN0 is meant for wide gaps. In our tests, those that it put under 5 eV were 0.8 eV too wide on average.", "Spin–orbit coupling, which is left out, may narrow this gap. In our tests on 266 insulators with bismuth, pooled over methods from PBE and r²SCAN to hybrids and G₀W₀, it took 0.45 eV off the gap in the median, and up to 1.7."]}, "values": {"volume_Å3_per_atom": 28.62, "density_g_per_cm3": 6.21, "formation_energy_eV_per_atom": -0.627, "band_gap_eV": 3.71, "least_direct_gap_eV": 3.74, "magnetic_order": "none"}, "structure": {"cell": {"a": 8.32, "b": 4.065, "c": 10.154}, "sites": [["Bi", "4c", 0.1253, 0.25, 0.1307], ["S", "4c", 0.3348, 0.25, 0.4555], ["Br", "4c", 0.0168, 0.25, 0.6841]], "relaxed_in": "r²SCAN0", "starting_structure": "a calculated one from the Materials Project", "before_relaxation": {"space_group": "Pnma", "cell": {"a": 8.39, "b": 4.085, "c": 10.011}, "sites": [["Bi", "4c", 0.128, 0.25, 0.1326], ["S", "4c", 0.3347, 0.25, 0.4524], ["Br", "4c", 0.0126, 0.25, 0.6789]]}}, "notes_on_the_results": {"notes": ["Relaxed BiSBr: space group Pnma, 12 atoms in the primitive cell, 28.62 Å³ per atom, 6.21 g/cm³", "Neighbours: Bi has 3 S (1 at 2.57 and 2 at 2.72 Å) and 2 Br at 3.01 Å. S has 3 Bi (1 at 2.57 and 2 at 2.72 Å). Br has 2 Bi at 3.01 Å (85° apart). The shortest Bi–Bi distance is 3.94 Å.", "The strongest bonds, judged by their lengths, form chains, and the shortest contact between those is S–Br at 3.52 Å.", "Formation energy: −0.627 eV per atom, from rhombohedral Bi (space group R-3m), orthorhombic S₈ (space group Fddd) and solid Br₂ (space group Cmce).", "Magnetism: no moments.", "r²SCAN had relaxed the crystal to 28.83 Å³ per atom.", "Band gap (r²SCAN0): 3.71 eV, indirect, from a point near k = (0, 0.25, 0) to a point near k = (0.2, 0, 0.3). The least direct gap is 3.74 eV, at a point near k = (0.2, 0, 0.3). Spin–orbit coupling, which is left out, may narrow this gap. In our tests on 266 insulators with bismuth, pooled over methods from PBE and r²SCAN to hybrids and G₀W₀, it took 0.45 eV off the gap in the median, and up to 1.7. On this structure r²SCAN's gap is 2.39 eV, and direct. Here k is in the reciprocal axes of the conventional cell. r²SCAN0 is meant for wide gaps. In our tests, those that it put under 5 eV were 0.8 eV too wide on average."]}, "run_times": {"this_calculation": ["r²SCAN single point, 3 runs (12 atoms): from 5 s (20 k-points) to 38 s (36 k-points, spin-polarised) on 4 vCPUs (Intel Xeon), summing to 55 s.", "r²SCAN relaxation (12 atoms, 36 k-points, 8 steps): 72 s on 4 vCPUs (Intel Xeon).", "r²SCAN relaxation (12 atoms, 120 k-points, 2 steps): 8 s on 16 vCPUs (AMD EPYC).", "r²SCAN0 relaxation (12 atoms, 20 k-points, 6 steps): 3.1 min on 16 vCPUs (AMD EPYC).", "r²SCAN single point with band energies (12 atoms, 36 k-points, bands at 69 k-points): 7 s on 16 vCPUs (AMD EPYC).", "r²SCAN single point with band energies, 2 runs (12 atoms, 36 k-points): 11 s (bands at 17 k-points) and 14 s (bands at 31 k-points) on 4 vCPUs (Intel Xeon).", "r²SCAN0 single point with band energies (12 atoms, 32 k-points, bands at 3 k-points): 2.9 min on 16 vCPUs (AMD EPYC).", "Together these used 1.8 vCPU-hours."]}}